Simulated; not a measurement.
{"formula": "FeI3Cl4", "space_group": "Imm2", "property": "band gap", "method": {"name": "HSE06, without phonons or spin–orbit coupling, but for the values that name the coupling", "program": "dft", "known_error": "In our tests on 44 magnetic insulators of 3d metals, HSE06 missed the measured gap, mostly an edge of absorption, by 0.7 eV on average, and was usually too wide."}, "notes": ["Whether the gap is direct is judged in the zone of the magnetic cell, which is twice as large as the crystal's primitive cell and folds its bands.", "That is with the moments along c, and is only an estimate, since a magnet's band edges may be other states in the two methods.", "The remaining notes are on the crystal's structure and ground state.", "r²SCAN+U+rVV10 can choose the wrong magnetic order, or give one to a crystal that really has none."], "structure": {"cell": {"a": 8.727, "b": 10.801, "c": 6.164}, "sites": [["Fe", "2a", 0, 0, 0], ["I", "2b", 0, 0.5, 0.1055], ["I", "4d", 0, 0.31, 0.3979], ["Cl", "4c", 0.2024, 0, 0.2063], ["Cl", "4d", 0, 0.1715, 0.7957]], "relaxed_in": "r²SCAN+U+rVV10 (U = 2.5 eV on Fe)", "starting_structure": "a calculated one from the Alexandria database"}, "values": {"band_gap_eV": 1.99, "gap_type": "indirect", "least_direct_gap_eV": 2.02, "band_gap_with_spin_orbit_eV": 1.9, "sizes_of_the_largest_moments_within_atomic_spheres_μB": {"Fe": 3.9, "Cl": 0.16}}, "ground_state": {"method": "r²SCAN+U+rVV10", "program": "dft", "energy_above_hull_meV_per_atom": 113, "band_gap_eV": 1.24, "band_gap_with_spin_orbit_eV": 1.15, "magnetic_order": "antiferromagnetic"}, "notes_on_the_results": {"notes": ["The gap with spin–orbit coupling is HSE06's, less the 0.09 eV that the coupling takes from the gap in r²SCAN+U+rVV10 on this structure."]}, "run_times": {"this_property": ["HSE06 single point with band energies (16 atoms, 18 k-points, bands at 7 k-points, spin-polarised): 80 s on 32 vCPUs (Intel Xeon)."]}}